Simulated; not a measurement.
{"formula": "Pd12Au6Sb", "space_group": "R-3", "property": "Mössbauer parameters", "of": {"nucleus": "197Au"}, "method": {"name": "r²SCAN", "program": "dft", "known_error": "Those of linear gold(I) were 11 to 38% too small, and those of square-planar gold(III) up to 1.9 mm/s off, most of all where the measured one is near zero."}, "notes": ["Spin–orbit coupling is left out, which can move the gradients at and beside Au and Sb. In our tests it moved some heavy elements' by next to nothing, and Bi's in Bi₂Se₃ by over half."], "values": {"sites": {"Au": {"isomer_shift_mm_per_s": null, "quadrupole_splitting_mm_per_s": -0.1, "Vzz_1e21_V_per_m2": -0.9, "asymmetry": 0.47, "Vzz_axis": "at 54° to its shortest bond (to Pd)"}}}, "structure": {"cell": {"a": 12.294, "c": 6.939}, "sites": [["Pd", "18f", 0.0179, 0.1393, 0.6683], ["Pd", "18f", 0.072, 0.5619, 0.6662], ["Au", "18f", 0.034, 0.2792, 0.3347], ["Sb", "3a", 0, 0, 0]], "relaxed_in": "r²SCAN", "starting_structure": "a guess, made by putting other elements into another crystal's structure, and relaxing or resizing it with learned potentials"}, "ground_state": {"method": "r²SCAN", "program": "dft", "energy_above_hull_meV_per_atom": 2, "magnetic_order": "none"}, "notes_on_the_results": {"notes": ["The parameters are for atoms at rest. Velocities are for the γ ray of 77.3 keV. The splitting has the sign of eQVzz, for the ground level's tabulated quadrupole moment Q of +547 mb (Stone, IAEA, INDC(NDS)-0833, 2021).", "At Au the isomer shift comes out as +0.50 mm/s.", "By Löwdin's projections in the DFT code, Au's d orbitals hold 9.73 electrons, and dxy + dx²−y² − (dxz + dyz)/2 − dz² is 0.00, with z along the axis of Vzz. These counts move charge from anions to cations, so they compare only between sites with like neighbours, and to about 0.03 electron. A positive imbalance makes Vzz more positive, but uneven p orbitals, which aren't counted, often outweigh it.", "The isomer shift is against a source in Pt, from the density at the nucleus by a straight line that is fitted to the measured shifts of 12 sites. It misses those by nearly a fifth of their range, so the shift isn't given as a value."]}, "run_times": {"this_property": ["r²SCAN single point with electric field gradients (19 atoms, 9×9×9 k-mesh): 48 s on 16 vCPUs (Intel Xeon).", "r²SCAN single point with electric field gradients on a coarser k-mesh as a check (19 atoms, 7×7×7 k-mesh): 87 s on 4 vCPUs (Intel Xeon).", "r²SCAN single point (19 atoms, 7×7×7 k-mesh): 24 s on 16 vCPUs (AMD EPYC).", "Together these used 25 vCPU-minutes."]}}